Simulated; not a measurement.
{"formula": "ZnAu2(CN)4", "space_group": "C2/c", "property": "surface energy and band edges", "of": {"face": "(1 1 1)", "terminations": ["C, with N at 0.51 Å beneath it as cut", "C, with AuN at 0.36 Å beneath it as cut"]}, "method": {"name": "r²SCAN on a slab", "program": "dft"}, "notes": ["The cut isn't flat, but goes round some atoms.", "The slab's two sides differ, so its energy and stress are their means, and any pair of numbers is in the order of the terminations.", "The slab is bare and stoichiometric. A learned potential (PET-OMat) chose its cut.", "The values leave out spin–orbit coupling.", "The remaining notes are on the crystal's structure and ground state.", "A real form can lie above another if it is made at high pressure or temperature. DFT can also misrank two forms, as r²SCAN puts rutile above anatase, and hcp Co above bcc.", "The gap in r²SCAN is typically 20 to 30% too narrow, by our tests.", "With spin–orbit coupling a gap in r²SCAN is usually too narrow, so it needn't be nearer the real one than the gap without."], "caution": "Some of these results are doubtful; see the notes after them.", "structure": {"cell": {"a": 9.993, "b": 10.683, "c": 15.686, "beta": 98.73}, "sites": [["Zn", "8f", 0.228, 0.4676, 0.2432], ["Au", "4a", 0, 0, 0], ["Au", "4c", 0.25, 0.25, 0], ["Au", "8f", 0.079, 0.3025, 0.5095], ["C", "8f", 0.0081, 0.3781, 0.0995], ["C", "8f", 0.0881, 0.0051, 0.3956], ["C", "8f", 0.1613, 0.2257, 0.6192], ["C", "8f", 0.2247, 0.3428, 0.8898], ["N", "8f", 0.0685, 0.4202, 0.1618], ["N", "8f", 0.1428, 0.0042, 0.3357], ["N", "8f", 0.2069, 0.1722, 0.681], ["N", "8f", 0.2131, 0.4003, 0.8266]], "relaxed_in": "r²SCAN", "starting_structure": "a measured one from the Crystallography Open Database", "slab": {"atoms": 132, "thickness_A": 18.9, "surface_cell": {"a": 7.31, "b": 17.98, "gamma": 93.6}}}, "values": {"mean_surface_energy_J_per_m2": null, "ionisation_energy_eV": null, "electron_affinity_eV": null}, "ground_state": {"method": "r²SCAN", "program": "dft", "energy_above_hull_meV_per_atom": 281, "magnetic_order": "none"}, "notes_on_the_results": {"notes": ["As cut, the slab has an electric field inside, from a polar cut or from charge that passes between its sides, and it wasn't relaxed. Another termination of this face needn't have one. Such a field tilts a slab's levels, and makes its energy depend on its thickness. So its figures are unreliable, and none is given as a value.", "The cut breaks 2.3 Au–C (1.97 Å) and 1.5 Zn–N (1.95 to 1.96 Å) bonds per nm², for the two new faces together.", "The remaining notes are on the crystal's structure and ground state.", "Another structure of this formula, one from the Materials Project in space group P6_422, lies 8 meV per atom below the crystal.", "The ground state's band edges weren't searched for again with spin–orbit coupling, so its gap with that may be too wide."], "on_the_method": {"known_error": "None applies, since it gives no value."}}, "run_times": {"this_property": ["The learned potential PET-OMat, first guess at the structure, which DFT may not use (44 atoms): 16 s on 4 vCPUs (AMD EPYC).", "The learned potential PET-OMat, screening and relaxations of candidate slabs, 7 runs: from 7 s (at most 128 atoms) to 16 min (at most 200 atoms, 9 faces) on 16 vCPUs, summing to 37 min.", "r²SCAN single point, 23 runs: from 14 s (44 atoms, 18 k-points) to 28 min (132 atoms, 32 k-points, cell with vacuum) on 16 vCPUs (Intel Xeon), summing to 2.4 h.", "r²SCAN relaxation in a fixed cell (88 atoms, 9 k-points, cell with vacuum, 29 steps): 7.0 min on 16 vCPUs (Intel Xeon).", "r²SCAN single point with band energies (44 atoms, 12 k-points, bands at 1 k-point): 21 s on 16 vCPUs (Intel Xeon).", "r²SCAN single point with band energies (44 atoms, 9 k-points, bands at 1 k-point): 29 s on 4 vCPUs (Intel Xeon).", "HSE06 single point with band energies (44 atoms, 9 k-points, bands at 2 k-points): 34 s on 32 vCPUs (Intel Xeon).", "Together these used 51 vCPU-hours.", "These runs were for 7 cuts of its faces together."]}}